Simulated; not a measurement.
{"formula": "Sc2MgGeC", "space_group": "P4/mmm", "property": "Bader charges", "method": {"name": "r²SCAN, with Bader's analysis of the density", "program": "our DFT code", "known_error": "In our tests on over 100 crystals, our DFT code's and VASP's mean charges of an element differed by 0.01 e in the median, and by about 0.3 e at most, in perchlorates, where our DFT code's match a calculation with all the electrons."}, "notes": ["A Bader charge is not an oxidation state: in a salt it's usually smaller, and in an alloy it also counts how the atoms share the space.", "Our own script averages the atoms' charges, and gives any maximum of the density on a bond between two like atoms of a non-metal or metalloid to those atoms.", "Electrons between the atoms, as in an electride, count as an atom's unless the density has a maximum there."], "values": {"mean_charges_e": {"Sc": 1.61, "Mg": 1.61, "Ge": -2.27, "C": -2.57}, "mean_basin_volumes_Å3": {"Sc": 11.3, "Mg": 5.8, "Ge": 36.9, "C": 19.4}}, "structure": {"cell": {"a": 4.469, "c": 4.239}, "sites": [["Sc", "2e", 0, 0.5, 0.5], ["Mg", "1a", 0, 0, 0], ["Ge", "1c", 0.5, 0.5, 0], ["C", "1b", 0, 0, 0.5]], "relaxed_in": "r²SCAN", "starting_structure": "a calculated one from the Open Quantum Materials Database"}, "ground_state": {"method": "r²SCAN", "program": "our DFT code", "energy_above_hull_meV_per_atom": 0, "magnetic_order": "none"}, "run_times": {"this_property": ["Our DFT code, r²SCAN single point with Bader charges (5 atoms, 1,008 k-points): 15 s on 4 vCPUs (AMD EPYC)."]}}